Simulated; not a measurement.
{"formula": "CaV4O8", "space_group": "C2/m", "property": "magnetocrystalline anisotropy and orbital moments", "method": {"name": "r²SCAN with spin–orbit coupling, by second variation with a local stand-in for r²SCAN's exchange–correlation kernel in the spins' response", "program": "dft", "known_error": "On 20 ferromagnetic metals in our tests, given their measured structures and orders, it had the measured easy direction for 15 and the anisotropy constant within a factor of two for 10, but another order can reverse its sign."}, "notes": ["These values belong to the calculated collinear order, which may well not be the real one, and another order would have others.", "The finest k-mesh has 2,016 points, with 99 empty bands and a smearing of 0.1 eV.", "An element's sites are numbered as they come in the structure.", "The remaining notes are on the crystal's structure and ground state.", "r²SCAN+U can choose the wrong magnetic order, or give one to a crystal that really has none.", "With a U, an order of the d orbitals can distort a crystal far more than it really does."], "caution": "The crystal's structure or ground state is in some doubt; see the notes after the results.", "values": {"anisotropy_constant_MJ_per_m3": null}, "structure": {"cell": {"a": 9.873, "b": 6.005, "c": 6.462, "beta": 120.44}, "sites": [["Ca", "2a", 0, 0, 0], ["V", "2c", 0, 0, 0.5], ["V", "2d", 0, 0.5, 0.5], ["V", "4f", 0.25, 0.25, 0.5], ["O", "4i", 0.2202, 0, 0.6765], ["O", "4i", 0.2678, 0, 0.3154], ["O", "8j", 0.0249, 0.2443, 0.3122]], "relaxed_in": "r²SCAN+U (U = 1 eV on V)", "starting_structure": "a calculated one from the Materials Project"}, "ground_state": {"method": "r²SCAN+U", "program": "dft", "energy_above_hull_meV_per_atom": 112, "magnetic_order": "ferromagnetic", "kind_of_order_is_decided_in_this_method": false}, "notes_on_the_results": {"notes": ["None of the figures below is given as a value, since it is an oxide or a halide that comes out as a metal, which is often false and then spoils the anisotropy.", "Spin–orbit coupling is added to the collinear state by second variation. In r²SCAN the spin moments within atomic spheres are V2 1.43, V3 1.11, V1 1.02, O1 −0.04 μB. This calculation leaves out the U, so its moments and gap differ from the ground state's. The net spin moment gives μ₀M = 0.42 T.", "The easiest direction comes out as [4 0 −1]. Spins along b cost 0.0187 meV per magnetic atom more, and along [0.40 0 1], the hardest, 0.0719. The barrier between the first two is K = 0.073 MJ/m³, to within about 0.003 from the k-points and their smearing.", "Orbital moments within atomic spheres, in second variation, with the spins along [4 0 −1] and then along b, and positive where parallel to the atom's spin: V2 −0.035 and −0.032; V3 −0.028 and −0.028; V1 −0.025 and −0.022 μB.", "The remaining notes are on the crystal's structure and ground state.", "The crystal's relaxation began in space group R-3m with 13 atoms in the primitive cell, and didn't keep that symmetry.", "Another structure of this formula, one from the Materials Project in space group Cm, lies 16 meV per atom below the crystal.", "The magnetic order is undecided, since the lowest states are too close to rank with confidence.", "The crystal comes out as a metal with its U, which suits insulators: a U favours moments, and an order of charges or orbitals that would open a gap can be missed."]}, "run_times": {"this_property": ["r²SCAN single point with force-theorem magnetic anisotropy, 2 runs (13 atoms, 252 k-points, spin-polarised): 43 s and 2.6 min (2,016-point k-mesh for the non-self-consistent bands) on 16 vCPUs (AMD EPYC).", "pymatgen, Ewald sums of magnetic dipoles: 1 s on 4 vCPUs (AMD EPYC).", "Together these used 53 vCPU-minutes."]}}